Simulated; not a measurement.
{"formula": "Ti3Rh5Pd", "space_group": "P6_3/mcm", "property": "relaxed structure and formation energy", "method": {"name": "r²SCAN", "program": "dft", "known_error": "On alloys and other crystals with few anions or none in our tests, it missed measured formation enthalpies by 0.05 eV per atom and volumes by 1.5% on average. Its competing phases and elements may have used any of our builds. Put on one zero, their energies agreed within 0.13 meV per atom in nine of ten, but about one magnetic run in fifty ended in another state."}, "notes": ["A learned potential took the relaxation's first steps, and DFT finished it. No distortion of lower symmetry was looked for, except any that an order of spins or orbitals brings, so the crystal may be unstable against one.", "The hull is built from a list of measured and predicted phases of these elements, in the same method. Most of those were relaxed by a learned potential and then loosely by DFT, which in a few left the potential's cell as it was.", "In our tests the cohesive energies of 22 transition metals missed by 0.4 eV per atom on average, and a compound carries its elements' errors in proportion.", "The states at the Fermi level are averaged over about 0.1 eV.", "A label such as Rh1 counts that element's sites, in the structure's order.", "The formation energy is relative to ω-Ti (lower in r²SCAN than its usual form), fcc Rh and fcc Pd (ferromagnetic in r²SCAN, unlike the real metal; the moments lower that metal by about 10 meV per Pd atom).", "Our list of phases has no other structure of this formula, so none was compared."], "structure": {"cell": {"a": 7.461, "c": 5.376}, "sites": [["Ti", "6g", 0.344, 0, 0.25], ["Rh", "4d", "1/3", "2/3", 0], ["Rh", "6g", 0.6705, 0, 0.25], ["Pd", "2b", 0, 0, 0]], "relaxed_in": "r²SCAN", "before_relaxation": {"source": "a calculated one from the Alexandria database", "space_group": "P6_3/mcm", "cell": {"a": 7.52, "c": 5.424}, "sites": [["Ti", "6g", 0.3432, 0, 0.25], ["Rh", "4d", "1/3", "2/3", 0], ["Rh", "6g", 0.6703, 0, 0.25], ["Pd", "2b", 0, 0, 0]]}}, "values": {"formation_energy_eV_per_atom": -0.723, "energy_above_hull_meV_per_atom": 59, "cohesive_energy_eV_per_atom": 5.76, "band_gap_eV": 0.0, "states_at_fermi_level_per_eV_per_atom": 0.65, "unenhanced_sommerfeld_coefficient_mJ_per_K2_per_mol_of_atoms": 1.53, "density_g_per_cm3": 9.8, "volume_Å3_per_atom": 14.4, "magnetic_order": "none", "dimensions_of_bonding": 3, "is_polar": false, "nearest_neighbours_Å": {"Ti–Rh": 2.44, "Pd–Pd": 2.69, "Rh–Rh": 2.69}, "neighbours": {"Ti": "9 Rh at 2.44 to 2.79 Å and 2 Pd at 2.90 Å", "Rh1": "8 Rh (2 at 2.69 and 6 at 2.84 Å) and 6 Ti at 2.79 Å", "Rh2": "5 Ti (1 at 2.44, 2 at 2.51 and 2 at 2.69 Å), 2 Pd at 2.80 Å and 4 Rh at 2.84 Å", "Pd": "2 Pd at 2.69 Å, 6 Rh at 2.80 Å and 6 Ti at 2.90 Å"}, "shortest_distances_of_other_pairs_Å": {"Ti–Ti": 3.56}, "lowest_mixture_of_other_formulas": [{"formula": "TiRh2", "space_group": "Pnma", "share_of_atoms": 0.556, "formation_energy_eV_per_atom": -0.785, "structure_is_from": "OQMD"}, {"formula": "Ti3Rh5", "space_group": "Pbam", "share_of_atoms": 0.296, "formation_energy_eV_per_atom": -0.838, "structure_is_from": "the Materials Project"}, {"formula": "TiPd3", "space_group": "P6_3/mmc", "share_of_atoms": 0.148, "formation_energy_eV_per_atom": -0.658, "structure_is_from": "the Materials Project"}], "energy_above_that_mixture_meV_per_atom": 59}, "notes_on_the_results": {"notes": ["No lower state came from starting with parallel or opposed spins."]}, "run_times": {"relaxation_and_ground_state": ["The learned potential PET-MAD, first guess at the structure, which DFT may not use (18 atoms): 15 s on 4 vCPUs (AMD EPYC).", "r²SCAN single point, 10 runs (18 atoms): from 24 s (175 k-points, light settings) to 78 s (175 k-points, spin-polarised, light settings) on 4 vCPUs (Intel Xeon), summing to 8.0 min.", "r²SCAN single point, 3 runs (spin-polarised, light settings): from 12 s (18 atoms, 175 k-points) to 61 s (36 atoms, 100 k-points) on 16 vCPUs (Intel Xeon), summing to 2.1 min.", "r²SCAN relaxation (18 atoms, 175 k-points, 5 steps): 27 s on 16 vCPUs (Intel Xeon).", "r²SCAN single point with band energies (18 atoms, 216 k-points, bands at 96 k-points): 20 s on 16 vCPUs (Intel Xeon).", "Together these used 79 vCPU-minutes."]}}